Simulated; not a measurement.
{"formula": "BaYZn3CoO7", "space_group": "Cmc2_1", "property": "electronic permittivity and Born charges", "method": {"name": "HSE06 perturbation theory, with the ions held, on the structure from r²SCAN+U (U = 2.3 eV on Co), in its magnetic order", "program": "dft", "known_error": "In our tests of HSE06 on 15 magnetic insulators, beside four in which it gave no value or didn't finish, the electronic permittivity was typically 6% from the measured one, and no crystal's mean error was much over 10%, except in two compounds of Eu, whose values were 20 and 51% too high."}, "notes": ["The indices and the reflectance, at normal incidence, hold well below the gap and above the vibrations, and the polarisability is by Clausius and Mossotti's relation. A single permittivity is a mean over directions, and the single index and the reflectance follow from the mean electronic permittivity. The principal indices are listed lowest first, and the birefringence is their spread.", "Tensors have x along a and y in the plane of a and b, and a Born tensor is that of the atom at its site's listed position, with a row for each direction of the field. An element's sites are numbered in the structure's order.", "The remaining notes are on the crystal's structure and ground state.", "In our tests on oxides, the gap in r²SCAN with a U missed measured ones by 0.5 eV on average, and was about as often too wide as too narrow.", "r²SCAN+U can choose the wrong magnetic order, or give one to a crystal that really has none.", "With a U, an order of the d orbitals can distort a crystal far more than it really does."], "caution": "Some of these results are doubtful; see the notes after them.", "values": {"electronic_permittivity": 3.88, "refractive_index": 1.97, "principal_refractive_indices": [1.955, 1.972, 1.979], "birefringence": 0.024, "reflectance_below_the_gap": 0.107, "electronic_polarisability_Å3_per_formula_unit": 20.9, "electronic_permittivity_tensor": [[3.89, 0, 0], [0, 3.92, 0], [0, 0, 3.82]], "born_charges_e": [{"site": "Ba", "mean": 2.71, "tensor": [[2.58, 0, 0], [0, 2.74, -0.16], [0, -0.14, 2.81]]}, {"site": "Y", "mean": 4.04, "tensor": [[4.37, 0, 0], [0, 4.04, 0.12], [0, -0.03, 3.71]]}, {"site": "Zn1", "mean": 2.08, "tensor": [[2.12, 0, 0], [0, 2.04, -0.27], [0, 0.17, 2.06]]}, {"site": "Zn2", "mean": 2.02, "tensor": [[2.02, 0.12, -0.25], [0.11, 2.09, 0.09], [0.14, -0.13, 1.95]]}, {"site": "Co", "mean": 3.01, "tensor": [[3.31, 0, 0], [0, 2.91, 0.4], [0, 0.46, 2.8]]}, {"site": "O1", "mean": -2.23, "tensor": [[-2.28, 0, 0], [0, -2.47, -0.34], [0, -0.34, -1.94]]}, {"site": "O2", "mean": -2.36, "tensor": [[-1.72, 0, 0], [0, -3.12, 0.2], [0, 0.29, -2.25]]}, {"site": "O3", "mean": -2.1, "tensor": [[-1.87, 0, 0], [0, -1.81, -0.12], [0, -0.1, -2.62]]}, {"site": "O4", "mean": -2.34, "tensor": [[-2.87, 0.73, -0.11], [0.63, -1.96, -0.03], [0.14, -0.08, -2.18]]}, {"site": "O5", "mean": -2.25, "tensor": [[-2.41, -0.02, 0.2], [-0.03, -2.3, 0.16], [0.26, 0.18, -2.05]]}]}, "structure": {"cell": {"a": 6.314, "b": 11.074, "c": 10.251}, "sites": [["Ba", "4a", 0, 0.1833, 0], ["Y", "4a", 0, 0.1688, 0.3518], ["Zn", "4a", 0, 0.3297, 0.6714], ["Zn", "8b", 0.2416, 0.0819, 0.6696], ["Co", "4a", 0, 0.4991, 0.9223], ["O", "4a", 0, 0.0155, 0.2118], ["O", "4a", 0, 0.3429, 0.477], ["O", "4a", 0, 0.4997, 0.7357], ["O", "8b", 0.2305, 0.4073, 0.9769], ["O", "8b", 0.2455, 0.252, 0.224]], "relaxed_in": "r²SCAN+U (U = 2.3 eV on Co)", "starting_structure": "a calculated one from the Materials Project"}, "ground_state": {"method": "r²SCAN+U", "program": "dft", "energy_above_hull_meV_per_atom": 14, "magnetic_order": "antiferromagnetic"}, "notes_on_the_results": {"notes": ["The structure's stability wasn't tested in HSE06. In r²SCAN+U a vibration at Γ is imaginary, at 46i cm⁻¹.", "The remaining notes are on the crystal's structure and ground state.", "The crystal's relaxation began in space group P6_3mc with 26 atoms in the primitive cell, and didn't keep that symmetry."]}, "run_times": {"this_property": ["HSE06 single point (52 atoms, 12 k-points, spin-polarised): 41 min on 16 vCPUs (Intel Xeon).", "HSE06 DFPT permittivity and Born charges with their ground state (52 atoms, 12 k-points, spin-polarised): 4.7 h on 32 vCPUs (Intel Xeon).", "Together these used 160 vCPU-hours."]}}